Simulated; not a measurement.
{"material": "amorphous Ta₅₇Zr₄₃ oxide", "family": "amorphous high-κ oxides", "design": {"base": "Zr", "second": "Ta", "second_percent": 57, "third": null, "third_percent": 0, "fourth": null, "fourth_percent": 0, "nitrogen": 0}, "nominal_atomic_percent": {"O": 69.56, "Ta": 17.35, "Zr": 13.09}, "method": "One cell of this glass, which learned potentials quenched from the melt and DFT then relaxed. One cell's values scatter about the glass's. Springs kept the hot anions from pairing. So fast a quench leaves more disorder than a real glass has, and the composition may really crystallise or unmix. VASP then calculated the cells in r²SCAN+rVV10 at one k-point, without spin. A learned potential proposes how the ions follow a strain or a field, and directions in which it slides are pinned. That can leave one cell's modulus a fifth too high. The moduli are Voigt's averages, an upper bound. Neighbours are counted within 1.32 times the cation's usual distance to its three nearest anions, and their means are over the cations. The mean bond length averages each kind of bond's median. The formation energy is from the elements' crystals and molecules, with no correction. The electrons' responses are plain r²SCAN's. The spectrum is of independent electrons on a finer mesh, with the empty bands raised by HSE06's shift. Tauc's line is fitted where α is 30,000 to 200,000 per cm, and no gap is given where it ends well below the cells' lowest transitions. The index is at 633 nm, from ε∞ in a finite field, with that spectrum's dispersion.", "check_against_measurements": {"summary": "Against measurements on dense films and bulk glasses of oxides and oxynitrides, this method's mean error, and its root-mean-square error in a change, were: density 1% low and 5% (45 cases); Young's modulus 18% low and 21% (29 cases); index 1% high and 3% (34 cases); dielectric constant κ 3% low and 37% (76 cases); Tauc gap 13% low and 23% (31 cases, and 1 with no value). Over amorphous materials of all sorts, they were 1% high and 2% for 50 bond lengths, and 1% high and 13% for 53 coordination numbers. No formation energy or thermal conductivity was compared.", "properties": {"density": {"bar": "met", "least_change_taken_as_resolved": "12%"}, "Young's modulus": {"bar": "missed, with an error in a change of 21% (23% among films), against a bar of 11% and 64% for predicting no change", "least_change_taken_as_resolved": "26%"}, "refractive index": {"bar": "missed, with an error in a change of 4.1% among films, against a bar of 3.5% and 19% for predicting no change", "least_change_taken_as_resolved": "7%"}, "dielectric constant κ": {"bar": "missed, with an error in a change of 37% (45% among films), against a bar of 15% and 90% for predicting no change", "least_change_taken_as_resolved": "57%"}, "Tauc gap": {"bar": "missed, with an error in a change of 23%, against a bar of 9% and 39% for predicting no change", "least_change_taken_as_resolved": "26%"}, "mean bond length": {"bar": "missed, with an error in a change of 2.7% among films, against a bar of 2% and 22% for predicting no change", "least_change_taken_as_resolved": "4%"}, "mean coordination number": {"bar": "missed, with an error in a change of 13% (15% among films), against a bar of 10% and 69% for predicting no change", "least_change_taken_as_resolved": "17%"}}}, "known_limit": "In the comparison with measurements, five of nine films with much La or Zr had a calculated κ of 1.6 to 1.8 times the measured one, though two of LaLuO₃ had a third too little. So a rise in κ that comes from adding either may not be real.", "atoms_in_the_cell": {"O": 71, "Ta": 18, "Zr": 13}, "density_g_per_cm3": 6.878, "youngs_modulus_gpa": 106.307, "mean_coordination": 5.871, "mean_bond_length_angstrom": 2.026, "formation_energy_ev_per_atom": -3.266, "static_dielectric_constant": 20.06, "refractive_index": 2.145, "tauc_gap_ev": 4.923, "bulk_modulus_gpa": 84.507, "shear_modulus_gpa": 41.194, "electronic_dielectric_constant": 4.427, "hse06_gap_between_levels_at_gamma_ev": 4.9, "failures": [], "structure_from_the_learned_potential": {"cubic_cell_side_angstrom": 11.154, "positions_angstrom": {"O": [[3.921, 5.195, 1.286], [8.004, 10.636, 6.206], [4.504, 9.248, 0.006], [9.849, 10.164, 9.899], [1.969, 7.921, 6.049], [10.797, 1.359, 10.464], [9.087, 9.252, 4.176], [5.239, 10.553, 6.305], [0.059, 6.25, 0.449], [1.27, 9.29, 9.482], [3.928, 1.414, 2.459], [3.512, 8.06, 4.008], [2.653, 2.346, 4.381], [7.798, 2.413, 2.806], [0.088, 3.932, 9.894], [6.062, 10.358, 2.697], [2.411, 7.782, 0.777], [2.284, 3.107, 9.043], [8.411, 8.332, 7.736], [11.118, 6.872, 8.226], [4.822, 2.471, 9.623], [1.47, 4.159, 1.673], [7.598, 5.84, 1.104], [5.463, 3.474, 2.604], [4.668, 4.974, 8.73], [6.704, 5.394, 3.585], [5.809, 1.62, 4.597], [7.254, 8.807, 0.295], [7.298, 5.757, 7.252], [2.402, 4.532, 6.598], [0.607, 5.593, 4.911], [9.52, 2.256, 8.149], [0.466, 10.17, 1.108], [9.534, 0.327, 2.281], [8.74, 4.607, 9.406], [10.493, 4.623, 7.215], [6.672, 10.338, 9.315], [8.968, 7.181, 9.995], [3.018, 10.142, 2.396], [9.507, 8.64, 1.525], [4.41, 0.148, 9.129], [0.576, 8.557, 3.23], [4.336, 6.766, 6.159], [0.03, 1.429, 6.162], [5.877, 4.372, 0.092], [9.343, 7.117, 5.767], [8.74, 4.439, 5.082], [7.81, 1.998, 10.29], [5.393, 4.039, 5.946], [5.943, 0.698, 0.477], [5.723, 7.626, 8.576], [3.754, 1.974, 6.994], [7.968, 2.187, 5.719], [9.971, 3.144, 0.869], [3.386, 9.036, 7.79], [0.353, 10.957, 4.088], [3.561, 4.676, 4.16], [6.522, 1.461, 7.855], [1.1, 1.65, 1.936], [10.386, 2.852, 3.996], [3.248, 2.861, 0.417], [2.439, 5.203, 10.399], [0.112, 9.508, 6.9], [9.723, 6.178, 2.859], [5.476, 7.343, 1.982], [2.033, 6.426, 2.853], [2.638, 10.592, 5.236], [2.391, 6.613, 8.382], [2.023, 0.769, 10.373], [1.806, 0.341, 7.721], [6.442, 8.353, 5.505]], "Ta": [[4.222, 4.147, 10.481], [6.58, 0.733, 6.185], [1.813, 5.918, 0.921], [2.997, 1.369, 8.696], [8.149, 8.762, 5.843], [1.402, 8.132, 7.919], [9.961, 5.791, 4.606], [5.956, 5.415, 1.859], [5.491, 6.102, 7.508], [2.291, 8.428, 2.531], [10.26, 9.777, 2.81], [0.442, 10.691, 10.514], [3.591, 3.36, 5.751], [9.657, 2.202, 2.459], [9.462, 2.938, 9.85], [6.217, 1.134, 9.798], [0.9, 10.94, 6.056], [5.79, 9.064, 1.349]], "Zr": [[9.814, 2.863, 6.218], [1.23, 4.933, 8.425], [4.796, 9.328, 9.208], [3.29, 3.42, 2.487], [8.304, 9.069, 9.627], [9.322, 6.785, 0.876], [1.159, 2.654, 0.086], [9.136, 6.134, 8.129], [6.845, 3.595, 4.503], [2.517, 6.281, 4.887], [4.026, 8.994, 5.81], [5.884, 1.254, 2.42], [2.155, 0.582, 3.246]]}}, "structure_relaxed_by_dft": {"cubic_cell_side_angstrom": 11.043, "positions_angstrom": {"O": [[3.873, 5.215, 1.24], [7.84, 10.433, 6.165], [4.425, 9.057, 11.006], [9.809, 10.05, 9.92], [1.923, 7.927, 5.917], [10.699, 1.327, 10.49], [8.919, 9.144, 4.112], [5.122, 10.461, 6.202], [0.056, 6.118, 0.295], [1.284, 9.241, 9.387], [3.905, 1.427, 2.393], [3.424, 8.026, 3.867], [2.615, 2.324, 4.295], [7.816, 2.352, 2.852], [0.059, 3.844, 9.789], [6.055, 10.336, 2.877], [2.286, 7.754, 0.63], [2.24, 3.028, 8.955], [8.372, 8.213, 7.669], [11.017, 6.822, 8.132], [4.788, 2.362, 9.602], [1.463, 4.124, 1.632], [7.51, 5.883, 1.069], [5.446, 3.479, 2.533], [4.606, 4.795, 8.573], [6.662, 5.406, 3.562], [5.634, 1.723, 4.598], [7.21, 8.831, 0.383], [7.231, 5.7, 7.192], [2.394, 4.378, 6.545], [0.629, 5.582, 4.931], [9.348, 2.101, 8.181], [0.733, 10.029, 1.268], [9.432, 0.354, 2.215], [8.597, 4.526, 9.329], [10.416, 4.54, 7.184], [6.61, 10.15, 9.18], [8.855, 7.081, 9.901], [3.194, 10.044, 2.327], [9.556, 8.573, 1.442], [4.37, 0.065, 9.065], [0.581, 8.546, 3.343], [4.228, 6.705, 6.018], [0.054, 1.516, 6.073], [5.849, 4.404, 0.075], [9.216, 6.902, 5.628], [8.495, 4.376, 5.306], [7.669, 1.925, 10.363], [5.366, 4.119, 5.929], [5.848, 0.348, 0.538], [5.589, 7.414, 8.444], [3.842, 1.943, 6.945], [7.904, 2.022, 5.603], [9.747, 3.211, 0.904], [3.321, 8.963, 7.648], [0.249, 10.982, 4.032], [3.557, 4.662, 4.107], [6.505, 1.395, 7.847], [0.832, 1.705, 2.017], [10.243, 3.304, 3.957], [3.235, 2.831, 0.421], [2.433, 5.123, 10.226], [0.057, 9.449, 6.813], [9.656, 6.02, 2.808], [5.43, 7.411, 1.959], [1.954, 6.438, 2.734], [2.564, 10.56, 5.05], [2.391, 6.544, 8.204], [2.043, 0.755, 10.309], [1.807, 0.343, 7.59], [6.3, 8.197, 5.495]], "Ta": [[4.216, 4.105, 10.356], [6.489, 0.719, 6.139], [1.805, 5.884, 0.843], [3.012, 1.318, 8.596], [8.045, 8.56, 5.771], [1.392, 8.094, 7.781], [9.882, 5.48, 4.522], [5.893, 5.493, 1.845], [5.403, 5.903, 7.304], [2.183, 8.447, 2.38], [10.135, 9.716, 2.82], [0.508, 10.566, 10.517], [3.608, 3.293, 5.662], [9.806, 2.234, 2.468], [9.296, 2.903, 9.857], [6.148, 1.001, 9.746], [0.857, 10.872, 5.945], [5.701, 9.19, 1.356]], "Zr": [[9.632, 2.794, 6.327], [1.241, 4.873, 8.292], [4.734, 9.105, 9.086], [3.302, 3.425, 2.455], [8.257, 8.976, 9.585], [9.282, 6.706, 0.878], [1.172, 2.669, 0.031], [9.046, 6.091, 8.033], [6.819, 3.571, 4.424], [2.483, 6.284, 4.756], [4.019, 8.865, 5.671], [5.92, 1.259, 2.419], [2.185, 0.546, 3.161]]}}, "run_times": ["melt and quench on the learned potential PET-MAD-S 1.6 (with VASP's single points, to correct its pressure), 4 runs (102 atoms): 4,902 to 5,172 s each on 4 vCPUs (AMD EPYC).", "r²SCAN+rVV10 relaxation in VASP, 6 runs (98 to 102 atoms): 544 to 2,901 s each on 16 vCPUs (AMD EPYC).", "r²SCAN response to a field in VASP, 4 runs (98 to 102 atoms): 1,003 to 2,882 s each on 16 vCPUs (AMD EPYC, Intel Xeon).", "r²SCAN+rVV10 force constants in VASP, 4 runs (98 to 102 atoms): 520 to 809 s each on 16 vCPUs (AMD EPYC).", "r²SCAN+rVV10 elastic constants in VASP, 5 runs (98 to 102 atoms): 790 to 1,305 s each on 16 vCPUs (AMD EPYC, Intel Xeon).", "HSE06 levels in VASP, 4 runs (98 to 102 atoms): 275 to 381 s each on 16 vCPUs (AMD EPYC, Intel Xeon).", "r²SCAN optical spectrum in VASP, 4 runs (98 to 102 atoms): 503 to 1,409 s each on 16 vCPUs (AMD EPYC, Intel Xeon).", "r²SCAN+rVV10 elastic constants in VASP, with no result: 1,421 s on 16 vCPUs (AMD EPYC).", "melt and quench on the learned potential PET-MAD-S 1.6, 2 runs (98 to 102 atoms): 7,290 to 7,698 s each on 4 vCPUs (AMD EPYC)."]}